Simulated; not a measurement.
{"formula": "YIn3S6", "space_group": "P2_1/m", "property": "point defect", "of": {"defect": "N on S's site", "site": ["S", "2e", 0.9631, 0.25, 0.101]}, "method": {"name": "HSE06 supercell at one k-point, with the atoms held where r²SCAN left them after a search in PBEsol, and corrected for its size", "program": "VASP 6.6.1, with our DFT code for the band gap and the permittivities, and pydefect 0.10.1 for the correction"}, "notes": ["Only the nearest neighbours are listed, so longer bonds may be left out.", "The remaining notes are on the crystal's structure and ground state.", "The gap in r²SCAN is typically 20 to 30% too narrow, by our tests."], "caution": "Some of these results are doubtful; see the notes after them.", "values": {"host_band_gap_eV": 1.98, "stable_charges": [3, 2, 1, -1], "transition_levels": [{"charges": "+3/+2", "above_valence_band_eV": 0.18, "below_conduction_band_eV": 1.79}, {"charges": "+2/+1", "above_valence_band_eV": 0.58, "below_conduction_band_eV": 1.39}, {"charges": "+1/-1", "above_valence_band_eV": 1.06, "below_conduction_band_eV": 0.91}]}, "structure": {"cell": {"a": 10.85, "b": 3.852, "c": 11.221, "beta": 111.95}, "sites": [["Y", "2e", 0.2019, 0.25, 0.051], ["In", "2e", 0.334, 0.25, 0.4387], ["In", "2e", 0.5962, 0.25, 0.1692], ["In", "2e", 0.9824, 0.25, 0.7048], ["S", "2e", 0.1049, 0.25, 0.4515], ["S", "2e", 0.2396, 0.25, 0.7976], ["S", "2e", 0.5616, 0.25, 0.3961], ["S", "2e", 0.5895, 0.25, 0.9283], ["S", "2e", 0.7606, 0.25, 0.7449], ["S", "2e", 0.9631, 0.25, 0.101]], "relaxed_in": "r²SCAN", "starting_structure": "a calculated one from the Alexandria database"}, "ground_state": {"method": "r²SCAN", "program": "our DFT code", "energy_above_hull_meV_per_atom": 34, "magnetic_order": "none"}, "notes_on_the_results": {"notes": ["Charges from +3 to −1 were calculated, in a supercell of 60 atoms whose images lie 10.8 Å apart. There, at one mean-value k-point, away from Γ, VASP relaxed 18 defect structures with PBEsol, and then, with r²SCAN, the best at each charge that the defect held. A relaxation stops, often at its first step in the second functional, once it is predicted to gain under 4 meV more in the first or 8 meV in the second, and that gain is counted. One that runs out of steps may have up to 50 meV left. The size correction (after Kumagai and Oba) uses a static permittivity of 17 to 22 by axis. Of three sites it is on the one that is lowest at a charge of −1, by 0.12 and 0.29 eV in PBEsol. Its other charges were started only there, and on another site its levels may differ. Of the six sites that S has, only three were calculated.", "VASP then ran HSE06 on five of the defect's structures and on the perfect cell, with the atoms held. Those are the states that were stable in r²SCAN or might become so, and the hybrid hasn't tested any other charge. The valence-band top is the perfect cell's highest level, moved by r²SCAN's step from its k-point to the true top, and the gap of 2.0 eV is HSE06's by our DFT code.", "As the Fermi level rises through the gap, the defect's charge goes from +3 to +2, then +1, then −1. (+3/+2) lies 0.18 eV above the valence-band top and 1.79 eV below the conduction-band bottom. (+2/+1) lies 0.58 eV above the valence-band top and 1.39 eV below the conduction-band bottom. (+1/−1) lies 1.06 eV above the valence-band top and 0.91 eV below the conduction-band bottom. It takes more than one electron at once (negative U), and there the charge 0 lies 0.86 eV higher.", "Counting from the valence-band top, the study from r²SCAN's energies, in the same gap, has (+3/+2) at 0.15 eV; (+2/+1) at 0.60 eV; (+1/−1) at 1.01 eV.", "At a charge of −1, it has 3 Y at 2.26 Å, 1 In at 2.44 Å and 2 S at 3.18 to 3.30 Å, where S had 3 Y at 2.75 to 2.85 Å, 2 In at 2.80 Å and 2 S at 3.29 Å (of which 1 In is now 3.36 Å away), and lies 0.3 Å off the site. At a charge of +1, it has 2 S at 1.80 to 3.27 Å, 2 Y at 2.31 to 2.63 Å and 1 In at 2.47 Å, where S had 3 Y at 2.75 to 2.85 Å, 2 In at 2.80 Å and 2 S at 3.29 Å (of which 1 Y is now 3.06 Å away and 1 In is now 4.03 Å away), and lies 0.9 Å off the site. At a charge of +2, with one unpaired electron and 68% of the atoms' spin on one N, it has 2 S at 1.72 to 3.04 Å and 2 Y at 2.40 Å, where S had 3 Y at 2.75 to 2.85 Å, 2 In at 2.80 Å and 2 S at 3.29 Å (of which 1 Y is now 3.33 Å away and 2 In are now 3.33 to 4.21 Å away), and lies 1.2 Å off the site. At a charge of +3, it has 2 S at 1.61 to 3.03 Å and 2 Y at 2.36 to 2.59 Å, where S had 3 Y at 2.75 to 2.85 Å, 2 In at 2.80 Å and 2 S at 3.29 Å (of which 1 Y is now 3.20 Å away and 2 In are now 3.32 to 4.13 Å away), and lies 1.2 Å off the site, and one S atom has moved 0.8 Å towards the defect's site, and two S have formed a bond of 2.37 Å.", "At a charge of +3, HSE06 leaves a force of 0.9 eV/Å, net of any in the perfect cell, on an atom, so that state might gain up to some tenths of an eV by relaxing.", "That near the valence-band top, and at so high a charge, (+3/+2) may not lie in the gap at all, given the error of the correction for the cell's size."], "on_the_method": {"known_error": "Only two deep acceptors' levels were checked, which were 0.06 and 0.13 eV deeper than measured."}}, "run_times": {"this_property": ["Our DFT code, r²SCAN single point (20 atoms, 24 k-points): 14 s on 4 vCPUs (Intel Xeon 6975P-C).", "Our DFT code, HSE06 single point with band energies (20 atoms, 30 k-points, bands at 3 k-points): 3.9 min on 16 vCPUs (AMD EPYC).", "Our DFT code, r²SCAN single point with band energies (20 atoms, 48 k-points, bands at 4 k-points): 21 s on 4 vCPUs (Intel Xeon).", "Our DFT code, r²SCAN DFPT Γ-point phonons, permittivity and Born charges with their ground state (20 atoms, 40 k-points, further k-points of its own for the field's response): 5.2 min on 4 vCPUs (AMD EPYC).", "pydefect, finite-size charge corrections, 22 runs: 2 s each on 4 vCPUs (Intel Xeon), summing to 44 s.", "Its runs, timed or not, include those on the perfect crystal, and the semilocal search for the defect's structures."]}}